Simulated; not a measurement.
{"formula": "Ba3Lu4O9", "space_group": "R32", "property": "point defect", "of": {"defect": "Zr on Lu's site", "site_is_one_of": [["Lu", "6c", 0, 0, 0.157], ["Lu", "6c", 0, 0, 0.2819]]}, "method": {"name": "DD-RSH-CAM supercell at one k-point, with the atoms held where r²SCAN left them after a search in PBEsol, and corrected for its size", "program": "VASP 6.6.1, with our DFT code for the band gap and the permittivities, and pydefect 0.10.1 for the correction", "known_error": "Seventeen donors' levels were 0.19 eV from measured ones on average, but the six deeper than 0.1 eV were 0.4 off and the worst 1.7."}, "notes": ["Charges from +1 to −1 were calculated, in a supercell of 64 atoms whose images lie 10.8 Å apart. There, at one mean-value k-point, away from Γ, VASP relaxed nine defect structures with PBEsol, and then, with r²SCAN, the best at each charge that the defect held. A relaxation stops, often at its first step in the second functional, once it is predicted to gain under 4 meV more in the first or 8 meV in the second, and that gain is counted. One that runs out of steps may have up to 50 meV left. The size correction (after Kumagai and Oba) uses a static permittivity of 21 to 58 by axis.", "Only the nearest neighbours are listed, so longer bonds may be left out.", "In our tests on nine oxides of Zn, Cd or main-group metals, DD-RSH-CAM's gap was always wider than the measured one, by 0.7 eV on average. So this gap may be too wide, and levels may lie nearer one edge or both than is given.", "The remaining notes are on the crystal's structure and ground state.", "The gap in r²SCAN is typically 20 to 30% too narrow, by our tests."], "caution": "Some of these results are doubtful; see the notes after them.", "structure": {"cell": {"a": 5.999, "c": 24.889}, "sites": [["Ba", "3a", 0, 0, 0], ["Ba", "6c", 0, 0, 0.4183], ["Lu", "6c", 0, 0, 0.157], ["Lu", "6c", 0, 0, 0.2819], ["O", "9d", 0.5498, 0, 0], ["O", "18f", 0.0121, 0.4611, 0.4436]], "relaxed_in": "r²SCAN", "starting_structure": "a calculated one from the Open Quantum Materials Database"}, "values": {"host_band_gap_eV": 5.98, "stable_charges": [1, 0], "transition_levels": [{"charges": "+1/0", "above_valence_band_eV": 5.16, "below_conduction_band_eV": 0.83}]}, "ground_state": {"method": "r²SCAN", "program": "our DFT code", "energy_above_hull_meV_per_atom": 8, "magnetic_order": "none"}, "notes_on_the_results": {"notes": ["The perfect crystal gains by a distortion that a defect or a carrier set off in another calculation, so it is probably unstable at 0 K, and these numbers are for the undistorted form.", "VASP then ran DD-RSH-CAM on two of the defect's structures and on the perfect cell, with the atoms held. Those are the states that were stable in r²SCAN or might become so, and the hybrid hasn't tested any other charge. The valence-band top is the perfect cell's highest level, moved by r²SCAN's step from its k-point to the true top, and the gap of 6.0 eV is DD-RSH-CAM's by our DFT code. DD-RSH-CAM's share of exact exchange falls from 100% at short range to 25% at long range, which is the inverse of the crystal's electronic permittivity, and is half way between at 0.3 Å.", "As the Fermi level rises through the gap, the defect's charge goes from +1 to 0. (+1/0) lies 5.16 eV above the valence-band top and 0.83 eV below the conduction-band bottom. No negative state was found to be stable in the gap.", "Counting from the valence-band top, the study from r²SCAN's energies, in HSE06's gap of 4.7 eV, has (+1/0) at 4.21 eV. That puts (+1/0) 0.49 eV below HSE06's conduction-band bottom.", "At a charge of +1, it has 6 O at 2.08 to 2.15 Å, where Lu had 6 O at 2.17 to 2.24 Å. At a charge of 0, with one unpaired electron and 57% of the atoms' spin on two Ba, it has 6 O at 2.08 to 2.15 Å, where Lu had 6 O at 2.17 to 2.24 Å.", "It didn't settle on every site, so a lower one may have been missed. Where Zr has a partly filled d or f shell, its levels are less sure, since its structures and spins are r²SCAN's, and a hybrid too can misplace such a shell. Not every starting structure settled in the search for a distortion that traps an electron at a charge of +1, so a lower state at a charge of 0 may have been missed. At a charge of −1 the extra electrons spread widely from each of the search's usual starting structures that settled in PBEsol, whose conduction band lies too low. So four distorted starting structures were relaxed again at a k-point where that band lies 0.05 eV higher. None gave a settled structure with those electrons localised in the gap. A DX centre isn't ruled out.", "The remaining notes are on the crystal's structure and ground state.", "The crystal lies 8 meV per atom above another structure of this formula, one from the Materials Project in space group R3."]}, "run_times": {"this_property": ["Our DFT code, r²SCAN DFPT permittivity and Born charges with their ground state (16 atoms, 49 k-points, further k-points of its own for the field's response): 19 s on 16 vCPUs (AMD EPYC).", "Our DFT code, RPA@r²SCAN dielectric matrix at one q-point with its ground state (16 atoms, 4 k-points, 1,079 empty bands, 150 eV screening cutoff): 21 s on 16 vCPUs (AMD EPYC).", "Our DFT code, DD-RSH-CAM single point (16 atoms, 25 k-points): 43 s on 16 vCPUs (AMD EPYC).", "Our DFT code, DD-RSH-CAM's screened stand-in single point with band energies (16 atoms, 25 k-points, bands at 4 k-points): 1.8 min on 16 vCPUs (AMD EPYC).", "Our DFT code, r²SCAN single point (16 atoms, 49 k-points): 8 s on 4 vCPUs (AMD EPYC).", "Our DFT code, HSE06 single point with band energies (16 atoms, 25 k-points, bands at 4 k-points): 2.3 min on 16 vCPUs (Intel Xeon).", "Our DFT code, r²SCAN single point with band energies (16 atoms, 108 k-points, bands at 4 k-points): 12 s on 4 vCPUs (AMD EPYC).", "Our DFT code, r²SCAN DFPT Γ-point phonons, permittivity and Born charges with their ground state (16 atoms, 49 k-points, further k-points of its own for the field's response): 56 s on 16 vCPUs (AMD EPYC).", "pydefect, finite-size charge corrections, 12 runs: 2 to 3 s each on 4 vCPUs, summing to 33 s.", "Its runs, timed or not, include those on the perfect crystal, and the semilocal search for the defect's structures."]}}